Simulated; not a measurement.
{"series": "Mg through sheets with a six-atom hole (one ring)", "what_changes": "the sheet", "about": "These values are gathered from the members' own records, and the series may have further members that aren't given here. A pair of members is compared in the methods that have both. The methods disagree on it if two put it in opposite orders, each by more than any stated margin, and it's otherwise too close to tell if one is within that margin. Signs are counted likewise. A percentage is null where the mean size is within the margin. Agreement between methods doesn't show that they're right.", "quantities": [{"quantity": "the barrier for one neutral atom to pass through, from where it lands on the upper face (0 where it falls into the opening; a low one can hide a deep trap, as it leaves out the energy to get away), in eV", "methods_and_checks": ["Plane-wave PAW DFT in our DFT code, on a neutral, free-standing sheet. r²SCAN+rVV10 (in TaS₂ and NbS₂, rev-vdW-DF2) relaxed the minima and paths, which the learned potential PET-MAD-S 1.6 proposed, and the other functionals are single points at its structures. The barriers are unchecked, as we found no measured one for a metal's passage through a known opening. Against related measurements, mostly on supported sheets or bulk crystals, r²SCAN+rVV10 missed two of our marks. Taking a top under the free atom's energy plus 0.3 eV as passable, it gave 4 of 5 reported outcomes (3 of them inferred with DFT's help), but not the only one that was blocked, Au at bilayer silica. For K on graphene it gave a binding 46% (0.46 eV) stronger, and a height just over 7% lower, than those on graphite, against marks of 25% and 7%. It met our marks on 6 bond lengths in graphene's holes (1.2% off on average; 4 are EXAFS fits of N-doped carbon powders) and on adatoms' sites and magnetism (5 of 6 right, but not Co's site). The search can miss a lower path or minimum. A second one, with other random starts and twice the effort, moved 5 of 58 random cases' barriers by over 0.1 eV: one down by 0.4 eV (53%), and four up by 8 to 14%. Another learned potential led DFT to a barrier over 0.1 eV lower in 2 of 27 (by 4 to 5%), and to such a deeper minimum in 1 of 28 (by 7% of its binding). Cells about twice as large moved 10 barriers by 0.05 eV on average (1.5% of their mean, but 45% of the smallest), and their binding energies by up to 7%, though the cases that depend most on the k-mesh weren't among them. In 4 cases VASP, on the same structures, differed by up to 0.02 eV in the barrier (at most 8%) and up to 0.13 eV in the binding energy (29% of that one)."], "members": [{"member": "graphene", "note": "From above the atom relaxes as far as it does from below, so no barrier was found on the way in. What holds it back is the depth of its minimum. In r²SCAN+rVV10 the opening holds the atom 4.5 eV more tightly than the perfect sheet does, so getting away costs more than passing.", "r²SCAN+rVV10": 0.0}, {"member": "monolayer h-BN", "note": "From above the atom relaxes as far as it does from below, so no barrier was found on the way in. What holds it back is the depth of its minimum. In r²SCAN+rVV10 the opening holds the atom 3.9 eV more tightly than the perfect sheet does, so getting away costs more than passing.", "r²SCAN+rVV10": 0.0}]}, {"quantity": "the atom's binding energy in the deepest minimum that was found at the opening with the sheet's atoms in their places, from the free atom (positive where it binds), in eV", "methods_and_checks": ["Plane-wave PAW DFT in our DFT code, on a neutral, free-standing sheet. r²SCAN+rVV10 (in TaS₂ and NbS₂, rev-vdW-DF2) relaxed the minima and paths, which the learned potential PET-MAD-S 1.6 proposed, and the other functionals are single points at its structures. The barriers are unchecked, as we found no measured one for a metal's passage through a known opening. Against related measurements, mostly on supported sheets or bulk crystals, r²SCAN+rVV10 missed two of our marks. Taking a top under the free atom's energy plus 0.3 eV as passable, it gave 4 of 5 reported outcomes (3 of them inferred with DFT's help), but not the only one that was blocked, Au at bilayer silica. For K on graphene it gave a binding 46% (0.46 eV) stronger, and a height just over 7% lower, than those on graphite, against marks of 25% and 7%. It met our marks on 6 bond lengths in graphene's holes (1.2% off on average; 4 are EXAFS fits of N-doped carbon powders) and on adatoms' sites and magnetism (5 of 6 right, but not Co's site). The search can miss a lower path or minimum. A second one, with other random starts and twice the effort, moved 5 of 58 random cases' barriers by over 0.1 eV: one down by 0.4 eV (53%), and four up by 8 to 14%. Another learned potential led DFT to a barrier over 0.1 eV lower in 2 of 27 (by 4 to 5%), and to such a deeper minimum in 1 of 28 (by 7% of its binding). Cells about twice as large moved 10 barriers by 0.05 eV on average (1.5% of their mean, but 45% of the smallest), and their binding energies by up to 7%, though the cases that depend most on the k-mesh weren't among them. In 4 cases VASP, on the same structures, differed by up to 0.02 eV in the barrier (at most 8%) and up to 0.13 eV in the binding energy (29% of that one)."], "members": [{"member": "graphene", "r²SCAN+rVV10": 4.59, "HSE06+rVV10": 4.62, "rev-vdW-DF2": 4.76, "RPBE": 4.3}, {"member": "monolayer h-BN", "r²SCAN+rVV10": 4.05, "HSE06+rVV10": 3.76, "rev-vdW-DF2": 3.51, "RPBE": 3.25}], "agreement": {"margin": 0.1, "all methods": {"on_each_member's_sign": {"agree": 2, "disagree": 0}, "on_each_pair's_order": {"agree": 1, "disagree": 0}}, "HSE06+rVV10 against r²SCAN+rVV10": {"on_each_member's_sign": {"agree": 2, "disagree": 0}, "on_each_pair's_order": {"agree": 1, "disagree": 0}, "mean_difference": -0.13, "mean_absolute_difference_as_percent_of_the_mean_size": 3.7, "mean_absolute_difference_in_changes_between_members_as_percent_of_their_mean_size": 59.3}, "rev-vdW-DF2 against r²SCAN+rVV10": {"on_each_member's_sign": {"agree": 2, "disagree": 0}, "on_each_pair's_order": {"agree": 1, "disagree": 0}, "mean_difference": -0.185, "mean_absolute_difference_as_percent_of_the_mean_size": 8.2, "mean_absolute_difference_in_changes_between_members_as_percent_of_their_mean_size": 131.5}, "RPBE against r²SCAN+rVV10": {"on_each_member's_sign": {"agree": 2, "disagree": 0}, "on_each_pair's_order": {"agree": 1, "disagree": 0}, "mean_difference": -0.545, "mean_absolute_difference_as_percent_of_the_mean_size": 12.6, "mean_absolute_difference_in_changes_between_members_as_percent_of_their_mean_size": 94.4}}}]}